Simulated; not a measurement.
{"step": "SiH3CH3* → CH3* + SiH3*", "covered_by": "CH3*, 6 in the cell, or 4.8 a nm²", "face": "tetragonal WSi₂(112)", "about": "Part of a network of reactions for the thermal atomic layer deposition of WSi2 on itself. The slab was cut from the crystal at rev-vdW-DF2's lattice (a = 3.226, c = 7.858 Å), and is 8.4 Å thick, with its lowest 57% of atoms held and Si outermost. In rev-vdW-DF2 it had the lowest surface energy of 19 endings of 9 low-index faces that aren't polar, each in its smallest cell, at chemical potentials midway between those of the film's equilibria with its two neighbouring solids. In rev-vdW-DF2's tests of this slab with Cl, CO and an adatom, a finer k-mesh than the energies' moved an energy of adsorption by up to 0.005 eV (0.3%), a wider cell (where the site was the same) by 0.04 eV (2.4%), and more held layers by 0.09 eV (5.5%), where the percentages are of those energies' mean size. Its outer atoms shift off their symmetric places, in patterns that lie within 0.02 eV a cell of one another. The film is taken to be this form of the crystal, though it may grow in another, or be amorphous.", "method": "Plane-wave PAW DFT in our DFT code. rev-vdW-DF2 made the structures and vibrations, from starts that learned potentials proposed, and r²SCAN+rVV10, optB88-vdW and RPBE are single points on those structures. optB88-vdW is close kin to rev-vdW-DF2, so their agreement shows little. RPBE has no dispersion, so it binds large fragments too weakly, to the slab and to each other. A star marks what is adsorbed. Energies are electronic, with no zero-point energy unless they say so. PET-MAD ran with D3 dispersion. The slab is W24Si60, with its lowest 48 atoms held, in a cell of 1.24 nm² by 27.5 Å, with a dipole correction. Its k-mesh is 2×2 shifted for structures and 3×3 for energies, which are extrapolated from a Gaussian smearing of 0.2 eV. Each energy had a search for lower electronic states. rev-vdW-DF2's also tested for a magnet, and the other methods have spin only where it found one. In a bond or a structure the slab's atoms are marked (s) and the layer's (l), and z is from the slab's highest atom under the layer alone. Atoms count as bonded within 1.22 times the sum of their covalent radii plus 0.1 Å, and hollows of different stacking aren't told apart. Wavenumbers are with the slab held still, so by the reduced mass the stretch of a bond to one of its atoms is too low, by up to about half where that atom is much the lighter. The layer is held still too, so the stretch of a heavy atom's bond to one of its light atoms can be several times too low. The layer's copies are spectators, and whatever the equation names is added to them. Every structure has that same count, which stay whole on the slab but are arranged anew, and its energy is taken against the layer alone, as its own search arranged it, which needn't be the lowest way. What is added can squeeze the spectators into the rest of a small cell, which can cost more than on a wide face at this coverage. Only a metal atom that is added, bare or in a complex, may bond to spectators, and not if one of its ligands is their like. Any other bond to one counts as another species, and so as another step. Whether such a layer would form, or last at a process's temperature, isn't tested here. Each reactant and product is at its lowest found, in a cell of its own with the whole layer. But SiH3CH3* was sought by landing the free molecule, so a lower form may lie behind a barrier. A path may pass through such a form, and the values still count from the given one.", "the_layer_alone_in_rev-vdW-DF2": {"copies_by_their_bonds": {"C to 1 Si": 6}}, "search": "The learned potential PET-MAD began 18 scans and 40 guesses with the bonds half made, tried tops in 112 further arrangements of the spectators, and refined the lowest. DFT tried 1 of its lowest paths, and a lower one may exist. Moves between sites, of the spectators too, are taken to be faster than the step.", "known_errors": ["Against 15 barriers of small molecules on Ru, Rh, Ir and NiAl, derived from measurements (three are those of functionals that match molecular beams, one of them RPBE), the mean absolute error was 0.41 eV (46% of the mean size) in rev-vdW-DF2, 0.50 (55%) in r²SCAN+rVV10, 0.35 (39%) in optB88-vdW and 0.16 (18%) in RPBE. On average rev-vdW-DF2 put the 7 from the gas 0.56 eV (77%) too low, the 5 splittings on the surface 0.29 eV (31%) too low and the 3 recombinations 0.28 eV (22%) too high. In rev-vdW-DF2, 29 differences between them of over 0.2 eV (0.87 on average) were 58% off, and 86% had the right sign. So rev-vdW-DF2 missed our pass mark (0.2 eV and 25%, with differences under 50% off and 85% right in sign). RPBE met it. Trends between faces are barely tested. No measured case had a halogen, a precursor or a large ligand, or was on Mo or a silicide.", "That check is of clean faces. Among spectators only two values were checked, water's binding among O on Ru and CO's barrier to burning among O on Rh (with 0.44 of a layer, against the measured 0.5), and the mean absolute error was 0.18 eV (20% of the mean size) in rev-vdW-DF2, 0.33 (37%) in r²SCAN+rVV10, 0.18 (21%) in optB88-vdW and 0.27 (30%) in RPBE. These are too few for a pass.", "A lower arrangement may exist. A fragment that is no step's reactant has seldom had such a start.", "Of 161 random states and tops on covered faces, a search twice as long from another seed found one lower by over 0.1 eV for 29 (18%), by 1.12 eV at most, and only a higher one for 25. It found one for 1 of the 2 that had none.", "In 14 random cases with no spin in the narrower cells, VASP's r²SCAN+rVV10 gave the saddles' heights over their two ends within 0.008 eV of this program's on average (1.0% of their mean size), and 0.04 eV at worst."], "outcome": "The top is a saddle that was converged on DFT's forces, with a negative curvature along its mode. DFT relaxations from its two sides gave the structures before and after it. Those could stop at 0.05 eV/Å, so either may be a shelf and no true minimum. It's the highest point of a path of several stages, not all of which DFT followed.", "top_above_the_reactants_eV": {"covered": {"rev-vdW-DF2": 1.77, "r²SCAN+rVV10": 1.74, "optB88-vdW": 1.97, "RPBE": 2.79, "range": "1.05 eV, 51% of their mean size (0.23 eV without RPBE)"}, "clean": {"rev-vdW-DF2": 1.21, "r²SCAN+rVV10": 1.19, "optB88-vdW": 1.32, "RPBE": 1.45}}, "top_above_the_free_molecule_eV": {"covered": {"rev-vdW-DF2": 1.55, "r²SCAN+rVV10": 1.51, "optB88-vdW": 1.66, "RPBE": 2.96, "range": "1.45 eV, 76% of their mean size (0.15 eV without RPBE)", "signs": "agree"}, "clean": {"rev-vdW-DF2": 0.9, "r²SCAN+rVV10": 0.87, "optB88-vdW": 0.95, "RPBE": 1.6}}, "top_above_the_products_eV": {"covered": {"rev-vdW-DF2": 1.0, "r²SCAN+rVV10": 0.96, "optB88-vdW": 1.15, "RPBE": 1.1, "range": "0.19 eV, 18% of their mean size (0.19 eV without RPBE)"}, "clean": {"rev-vdW-DF2": 2.41, "r²SCAN+rVV10": 2.55, "optB88-vdW": 2.49, "RPBE": 2.64}}, "reaction_energy_eV": {"covered": {"rev-vdW-DF2": 0.77, "r²SCAN+rVV10": 0.78, "optB88-vdW": 0.82, "RPBE": 1.69, "range": "0.92 eV, 91% of their mean size (0.05 eV without RPBE)", "signs": "agree"}, "clean": {"rev-vdW-DF2": -1.2, "r²SCAN+rVV10": -1.36, "optB88-vdW": -1.17, "RPBE": -1.19}}, "rise_of_the_top_from_the_clean_face_eV": {"rev-vdW-DF2": 0.66, "r²SCAN+rVV10": 0.64, "optB88-vdW": 0.71, "RPBE": 1.36, "range": "0.72 eV, 85% of their mean size (0.07 eV without RPBE)", "signs": "agree"}, "rates": {"about": "By transition-state theory, at kT/h over the highest in free energy of the top and the two sides, with no tunnelling, diffusion or count of equivalent paths. Where two fragments meet, a constant is per site, and is to be multiplied by both coverages. The adsorbate's atoms vibrate harmonically on a rigid slab, with imaginary modes and those under 50 cm⁻¹ raised to that, which understates the entropy of what is loosely bound. They leave out the layer's own vibrations and the entropy of its arrangements.", "°C": [200, 300, 400], "forward": {"rev-vdW-DF2_zero_point_change_to_the_top_eV": -0.08, "rev-vdW-DF2_prefactor_over_the_top_at_300_°C_per_s": "3.0e+10", "log10_rate_constant_per_s": {"rev-vdW-DF2": [-7.5, -4.4, -2.2], "r²SCAN+rVV10": [-7.2, -4.1, -2.0], "optB88-vdW": [-9.6, -6.1, -3.6], "RPBE": [-18.4, -13.4, -9.8], "range": [11.2, 9.3, 7.8], "range_without_RPBE": [2.4, 2.0, 1.6]}}, "backward": {"rev-vdW-DF2_zero_point_change_to_the_top_eV": -0.09, "rev-vdW-DF2_prefactor_over_the_top_at_300_°C_per_s": "7.8e+12", "log10_rate_constant_per_s": {"rev-vdW-DF2": [3.2, 4.9, 6.2], "r²SCAN+rVV10": [3.6, 5.3, 6.5], "optB88-vdW": [1.6, 3.6, 5.0], "RPBE": [2.1, 4.1, 5.4], "range": [2.0, 1.7, 1.5], "range_without_RPBE": [2.0, 1.7, 1.5]}}, "from_the_gas": {"about": "Of an ideal gas that is trapped at every collision, and then either leaves or takes this step, on 15 sites a nm². It assumes a free way to where the path begins, which may be a ready hole in the layer, so the real chance may be orders of magnitude lower.", "collisions_per_site_and_s_at_10_Pa": [12000.0, 11000.0, 10000.0], "log10_chance_per_collision_if_the_way_in_is_free": {"rev-vdW-DF2": [-20.8, -17.8, -15.7], "r²SCAN+rVV10": [-20.3, -17.4, -15.4], "optB88-vdW": [-21.9, -18.7, -16.5], "RPBE": [-35.7, -30.2, -26.2], "range": [15.4, 12.8, 10.8], "range_without_RPBE": [1.6, 1.3, 1.1]}}}, "in_rev-vdW-DF2": {"apart": {"SiH3CH3*": "it lies clear of the slab", "CH3*": "C to 1 Si", "SiH3*": "Si to 1 Si and 1 W"}, "along_the_path": {"before": {"eV_against_the_top_on_the_structures_mesh": -0.96, "parting_C1–Si5_Å": 1.9, "bonded": "Si to 1 Si and 1 W; H to 1 Si; H to 1 W"}, "top": {"eV_against_the_top_on_the_structures_mesh": 0.0, "parting_C1–Si5_Å": 2.25, "bonded": "C to 1 Si; Si to 3 Si and 1 W; H to 1 W"}, "after": {"eV_against_the_top_on_the_structures_mesh": -0.91, "parting_C1–Si5_Å": 3.49, "bonded": "C to 1 Si; Si to 3 Si and 2 W; H to 1 Si; H to 1 W"}}, "at_the_top": {"bonds_to_the_slab_Å": {"C1–Si(s)": [2.14], "Si5–W(s)": [2.45], "Si5–Si(s)": [2.58, 2.74, 2.85], "H8–W(s)": [1.76]}, "own_bonds_Å": {"C1–H2": 1.1, "C1–H3": 1.1, "C1–H4": 1.11, "C1–Si5": 2.25, "Si5–H6": 1.51, "Si5–H7": 1.53}, "bader_charge_e": -0.6, "bader_charges_e": {"C1": -0.7, "H2": 0.05, "H3": 0.04, "H4": 0.03, "Si5": 1.57, "H6": -0.63, "H7": -0.63, "H8": -0.33}, "work_function_eV": {"the_layer_alone": 4.12, "with_it": 3.86}, "wavenumbers_cm-1": "231i 110 158 205 219 321 360 467 509 564 668 695 713 758 914 1190 1370 1390 1769 1796 2050 2889 2950 3058", "to_the_nearest_spectators_Å": ["H3–H(l) 2.03", "H6–H(l) 2.42", "H2–H(l) 2.65"], "structure_Å": "C1 0.00 0.00 1.91; H2 -0.70 0.81 2.16; H3 -0.40 -0.97 2.23; H4 0.86 0.24 2.56; Si5 1.89 -0.19 0.70; H6 2.83 -0.03 1.86; H7 1.61 -1.70 0.72; H8 1.58 1.73 0.55; Si(s) -0.50 0.20 -0.17; Si(s) 2.49 -1.08 -1.94; W(s) 1.66 1.36 -1.18; Si(s) 4.15 0.52 -0.66; H(l) -2.42 -0.84 2.30; H(l) 5.22 -0.26 2.13; H(l) -2.31 2.91 2.36"}}, "notes": ["Past the top further bonds part, to give CH3* + SiH2* + H*, so the path doesn't end at the equation's products.", "In RPBE the reactant lies above the free molecule at this structure, so barriers and rates from that state mean little there."], "doubts": ["Some of these results are doubtful; see the notes after them."], "notes_on_the_results": {"doubts": ["In rev-vdW-DF2 2 of 3 starts of SiH3* on the clean face didn't stay as they were. The lowest of those became SiH2* + H*, 0.44 eV below the given state, which may be short-lived.", "The top, with the layer, moves an atom of the slab by about 0.89 Å, so it doesn't simply lie on the face as that was cut."]}, "run_times": ["a search for a fragment's layers with the learned potential PET-MAD (156 atoms): 7,983 s on 16 vCPUs (AMD EPYC).", "anneals by molecular dynamics, and relaxations with a learned potential, and not DFT (108 atoms): 103 s on one shared H100.", "relaxations with a learned potential, and not DFT (108 atoms): 1 s on one shared H100.", "rev-vdW-DF2 relaxation of a slab in our DFT code, 2 runs (108 atoms): 119 to 286 s each on 16 vCPUs (AMD EPYC, Intel Xeon).", "rev-vdW-DF2 single point on a slab in our DFT code, with a search for lower electronic states, 4 runs (108 to 116 atoms): 53 to 320 s each on 16 vCPUs (AMD EPYC, Intel Xeon).", "a search for a fragment's poses with the learned potential PET-MAD (92 atoms): 195 s on 16 vCPUs (AMD EPYC).", "a search for a step's saddles with the learned potential PET-MAD, 2 runs (92 to 116 atoms): 1,506 to 3,385 s each on 16 vCPUs (AMD EPYC).", "a search for a fragment's poses among spectators with the learned potential PET-MAD (116 atoms): 466 s on 16 vCPUs (AMD EPYC).", "rev-vdW-DF2 search for a saddle and its ends in our DFT code, with the learned potential PET-MAD choosing the steps (116 atoms): 946 s on 16 vCPUs (Intel Xeon).", "r²SCAN+rVV10 single point on a slab in our DFT code, with a search for lower electronic states, 2 runs (108 to 116 atoms): 257 to 379 s each on 16 vCPUs (Intel Xeon).", "optB88-vdW single point on a slab in our DFT code, with a search for lower electronic states, 2 runs (108 to 116 atoms): 39 to 57 s each on 16 vCPUs (AMD EPYC).", "RPBE single point on a slab in our DFT code, with a search for lower electronic states, 2 runs (108 to 116 atoms): 31 to 44 s each on 16 vCPUs (AMD EPYC, Intel Xeon).", "rev-vdW-DF2 force constants of an adsorbate by finite differences in our DFT code, 2 runs (116 atoms): 465 to 925 s each on 16 vCPUs (Intel Xeon)."]}